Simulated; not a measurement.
{"formula": "Mg6Ni16Ge7", "space_group": "Fm-3m", "property": "electric field gradients and quadrupole couplings", "method": {"name": "r²SCAN", "program": "our DFT code", "known_error": "In our tests on 74 crystals, 83 quadrupole couplings of various elements lay typically 10% from the measured ones, and within 25% four times in five, though small ones can be far off."}, "notes": ["The gradients are for atoms at rest. Vzz is the tensor's principal value of largest size. A coupling is the size of eQVzz/h, for the isotope's tabulated quadrupole moment Q (Stone, IAEA, INDC(NDS)-0833, 2021). A site's number counts its element's sites in the structure's order."], "caution": "Some of these results are doubtful; see the notes after them.", "values": {"sites": {"Mg": {"Vzz_1e21_V_per_m2": 0.73, "asymmetry": 0.0, "Vzz_axis": "along ⟨100⟩", "isotope": "25Mg", "quadrupole_coupling_size_MHz": 3.52, "highest_NQR_line_MHz": 1.05}, "Ni1": {"Vzz_1e21_V_per_m2": -0.86, "asymmetry": 0.0, "isotope": "61Ni", "quadrupole_coupling_size_MHz": 3.35, "highest_NQR_line_MHz": 1.68}, "Ni2": {"Vzz_1e21_V_per_m2": -0.47, "asymmetry": 0.0, "isotope": "61Ni", "quadrupole_coupling_size_MHz": 1.83, "highest_NQR_line_MHz": 0.917}, "Ge1": {"Vzz_1e21_V_per_m2": 0.0}, "Ge2": {"Vzz_1e21_V_per_m2": -9.14, "asymmetry": 0.1, "isotope": "73Ge", "quadrupole_coupling_size_MHz": 43.3, "highest_NQR_line_MHz": 7.21}}}, "structure": {"cell": {"a": 11.436}, "sites": [["Mg", "24e", 0.2952, 0, 0], ["Ni", "32f", 0.1186, 0.1186, 0.1186], ["Ni", "32f", 0.3306, 0.3306, 0.3306], ["Ge", "4a", 0, 0, 0], ["Ge", "24d", 0, 0.25, 0.25]], "relaxed_in": "r²SCAN", "starting_structure": "a calculated one from the Materials Project"}, "ground_state": {"method": "r²SCAN", "program": "our DFT code", "energy_above_hull_meV_per_atom": 0, "magnetic_order": "none"}, "notes_on_the_results": {"notes": ["Among the atoms of Mg, Vzz lies along 3 different directions.", "The gradient at Ni1 and Ni2 is less sure than the known error says. In our repeats of gradients over 0.3 × 10²¹ V/m² that passed our other checks, our DFT code's and VASP's sizes differed by over a quarter at 17 of 48 sites of Ni and 12 of 44 of Ir, against 4% of all others.", "At Ni1, Ni2 and Ge2, a coarser mesh of k-points may change the gradient by up to a quarter, or by 0.04 × 10²¹ V/m² where it is small."]}, "run_times": {"this_property": ["Our DFT code, r²SCAN single point with electric field gradients (29 atoms, 7×7×7 k-mesh): 16 s on 16 vCPUs (AMD EPYC).", "Our DFT code, r²SCAN single point with electric field gradients (29 atoms, 5×5×5 k-mesh): 42 s on 4 vCPUs (AMD EPYC).", "Together these used 7.1 vCPU-minutes."]}}